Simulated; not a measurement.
{"formula": "ZnAlAsSe", "space_group": "R3m", "property": "point defect", "of": {"defect": "In on Zn's site"}, "method": {"name": "r²SCAN supercell at one k-point, searched from several starting structures in PBEsol, corrected for its size, and set against HSE06's band edges", "program": "VASP 6.6.1, with our DFT code for the band edges and the permittivity, and pydefect 0.10.1 for the correction", "known_error": "Twenty donors' levels were 0.15 eV from measured ones on average, but the seven deeper than 0.1 eV were 0.4 off and the worst 1.4; formation energies were 0.5 eV off for Schottky and Frenkel pairs, nearly all in halides, and a like calculation of neutral oxygen vacancies was 0.8 eV off."}, "notes": ["Charges from +1 to −1 were calculated, in a supercell of 48 atoms whose images lie 10.6 Å apart. There, at one mean-value k-point, away from Γ, VASP relaxed ten defect structures with PBEsol, and then, with r²SCAN, the best at each charge that the defect held. A relaxation stops, often at its first step in the second functional, once it is predicted to gain under 4 meV more in the first or 8 meV in the second, and that gain is counted. One that runs out of steps may have up to 50 meV left. The size correction (after Kumagai and Oba) uses a static permittivity of 10.0.", "The remaining notes are on the crystal's structure and ground state.", "The gap in r²SCAN is typically 20 to 30% too narrow, by our tests."], "caution": "Some of these results are doubtful; see the notes after them.", "values": {"host_band_gap_eV": 2.42, "stable_charges": null, "transition_levels": [{"charges": "+1/0", "above_valence_band_eV": null, "below_conduction_band_eV": null}, {"charges": "0/-1", "above_valence_band_eV": null, "below_conduction_band_eV": null}], "formation_energy_with_fermi_level_at_valence_band_top_eV": {"+1": -0.78, "0": null, "-1": 3.7}, "formation_energy_with_fermi_level_in_mid_gap_eV": null, "growth_for_these_energies": {"favours_the_defect": "most", "chemical_potentials_from_elements_at_0_K_eV": {"In": 0.0, "Zn": -0.25}, "in_equilibrium_with": ["solid AlAs from the Materials Project", "solid InAs from the Materials Project", "solid InAlSe₂ from OQMD"]}, "unpaired_electrons": {"+1": 0, "0": 1, "-1": 0}}, "structure": {"cell": {"a": 4.011, "c": 19.629}, "sites": [["Zn", "3a", 0, 0, 0], ["Al", "3a", 0, 0, 0.496], ["As", "3a", 0, 0, 0.1234], ["Se", "3a", 0, 0, 0.6205]], "relaxed_in": "r²SCAN", "starting_structure": "a calculated one, made by putting other elements into a structure from the Materials Project or the Crystallography Open Database and relaxing it with the learned potential PET-OMat"}, "ground_state": {"method": "r²SCAN", "program": "our DFT code", "energy_above_hull_meV_per_atom": 1, "magnetic_order": "none"}, "notes_on_the_results": {"notes": ["Aligned by the mean electrostatic potential, HSE06's valence-band top lies 0.25 eV below r²SCAN's, and its conduction-band bottom 0.17 eV above r²SCAN's, whose gap is 2.00 eV with the supercell's settings. Unless it is said below, a deep level stays put while those edges move, so its depth changes by that edge's shift.", "The charges' crossing (+1/−1) lies 2.24 eV above the valence-band top.", "At a charge of +1, it has 1 As at 2.56 Å and 3 Se at 2.60 Å, where Zn had 1 As at 2.42 Å and 3 Se at 2.49 Å. At a charge of −1, it has 1 As at 2.70 Å, 2 Se at 2.74 Å, 2 Zn at 2.98 to 3.01 Å and 1 Al at 3.06 Å, where Zn had 1 As at 2.42 Å and 3 Se at 2.49 Å (of which 1 Se is now 3.61 Å away), and lies 1.4 Å off the site. At a charge of 0 the defect has the localised electron. 36% of its orbital is on one In, with 38% in all on three Se and 10% on one As nearby. The In's bond to As, of 2.56 Å, lengthens by 0.13 Å, and its 3 bonds to Se, of 2.60 Å, lengthen by 0.15 Å.", "These energies put the crystal 1 meV per atom above its competing phases of other formulas, which is within the functional's error, so it is taken as level with them, which narrows the chemical potentials' range or fixes them.", "The following capture's numbers are only for information, and aren't settled, since the energy of one of its two charges isn't. At a charge of 0 the defect can capture a hole from the valence-band top, which frees 2.12 eV. The atoms then move, by 4.1 amu^½ Å in mass-weighted distance, and give 0.48 eV to phonons, so the emission peaks at 1.64 eV. Of that relaxation, 0.07 eV is the correction for the cell's size, mostly for the ions' polarisation beyond it. The motion and its forces are only those within the cell. By the forces that set off that motion, the phonons' mean energy is 22 meV, and so the Huang–Rhys factor is 22. That makes the band 0.24 eV wide at half its height in the cold, and 0.38 eV at 300 K. The two states' parabolas cross 1.4 eV up, which is the classical barrier to capture without light. Any error in HSE06's gap passes into these energies.", "At a charge of 0 the electron is loosely trapped. In our tests such ones came out up to 1.1 eV deeper than in HSE06, so that charge's energy and levels aren't settled. That charge may be the lowest in mid-gap, so the energy there isn't settled.", "These numbers aren't settled, and are only for information. The charges that came out stable are +1, 0 and −1. With the Fermi level at the valence-band top, the formation energy came out at 1.34 eV at a charge of 0. A localised carrier's energy is from an orbital of the distorted cell without it, and moves with its band edge from r²SCAN to HSE06. Counted from the valence-band top, the runs put the level (+1/0) at 2.12 eV and the level (0/−1) at 2.36 eV. In mid-gap the formation energy came out at 0.43 eV.", "With the Fermi level less than 0.78 eV above the valence-band top its energy is below zero, so it would form until it had pushed the Fermi level back.", "Only the nearest neighbours are listed, so longer bonds may be left out. HSE06 often makes so wide a gap too narrow, by a few tenths of an eV or, in the widest, by over 2 eV, so levels may lie further from one edge or both than is given, and one just inside the true gap may be missed. The edges' error also passes into the formation energies of charged states, and of those with a shallow or localised carrier."]}, "run_times": {"this_property": ["Our DFT code, r²SCAN single point (4 atoms, 108 k-points): 3 s on 4 vCPUs (AMD EPYC 9R45).", "Our DFT code, HSE06 single point (4 atoms, 108 k-points): 9 s on 16 vCPUs (AMD EPYC).", "Our DFT code, r²SCAN single point with band energies (4 atoms, 196 k-points, bands at 4 k-points): 8 s on 4 vCPUs (AMD EPYC).", "Our DFT code, r²SCAN DFPT Γ-point phonons, permittivity and Born charges with their ground state (4 atoms, 196 k-points, further k-points of its own for the field's response): 57 s on 4 vCPUs (Intel Xeon 6975P-C).", "pydefect, finite-size charge corrections, 15 runs: 2 to 3 s each on 4 vCPUs (AMD EPYC), summing to 33 s.", "Its runs, timed or not, include those on the perfect crystal, and any on an element, but not those behind its hull of competing phases."]}}